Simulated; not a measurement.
{"formula": "K2Li4SbAs", "space_group": "Pmm2", "property": "spin–orbit splittings at the band edges", "method": {"name": "r²SCAN with spin–orbit coupling", "program": "dft", "known_error": "In our tests on 11 semiconductors with no atom heavier than tellurium, r²SCAN's split-off energies were typically 5% under the measured ones (in Carrier and Wei, arXiv:cond-mat/0403409), while its gaps are usually too narrow, and its spin splittings have had only one test against measurement (Sakano et al., arXiv:1205.3005)."}, "notes": ["The bands, and so the gap, were made self-consistent with spin–orbit coupling, with no atom moved."], "caution": "The crystal's structure or ground state is in some doubt; see the notes after the results.", "values": {"r²SCAN_gap_without_the_coupling_eV": 1.16, "r²SCAN_gap_with_the_coupling_eV": 1.14, "valence_top_at": "Γ", "conduction_bottom_at": "Γ", "valence_spin_splitting_meV": 0, "valence_spin_splitting_coefficient_α_eV_Å": "under 0.05", "conduction_spin_splitting_meV": 0, "conduction_spin_splitting_coefficient_α_eV_Å": 0.05}, "structure": {"cell": {"a": 4.606, "b": 6.882, "c": 6.422}, "sites": [["K", "1a", 0, 0, 0], ["K", "1d", 0.5, 0.5, 0.2056], ["Li", "2g", 0, 0.1866, 0.4901], ["Li", "2h", 0.5, 0.2915, 0.6853], ["Sb", "1b", 0, 0.5, 0.7661], ["As", "1c", 0.5, 0, 0.4295]], "relaxed_in": "r²SCAN", "starting_structure": "a calculated one from the Open Quantum Materials Database"}, "ground_state": {"method": "r²SCAN", "program": "dft", "energy_above_hull_meV_per_atom": 24, "magnetic_order": "none"}, "notes_on_the_results": {"notes": ["Without the coupling, neither edge is a threefold level that lies clear of the other bands, so no split-off energy is given.", "Spins at the valence edge: the band's two branches lie within 1 meV of each other. Near Γ they have no splitting that is linear in k, or one with a coefficient under 0.05 eV Å. The fit gives about 0.025, which is too small to be resolved here.", "Spins at the conduction edge: the band's two branches lie within 1 meV of each other. Near Γ they part by 2αk, with a linear coefficient α of 0.05 eV Å across [0 0 1] and next to nothing along it. The spins circle round the point at right angles to k, in Rashba's pattern. Their component along any one axis makes up at most 51% of their squared length, with each direction of k weighted by its splitting squared. Rashba's pattern makes up 100% of the spins' squared length, with the same weights.", "The remaining notes are on the crystal's structure and ground state.", "Without spin–orbit coupling, a narrow gap in r²SCAN of a compound of Sb, Te, Hg or Tl can be too wide as well as too narrow."]}, "run_times": {"this_property": ["r²SCAN+SOC single point with band energies (8 atoms, 48 k-points, with a search for the band edges over many further k-points): 23 s on 16 vCPUs (Intel Xeon)."]}}